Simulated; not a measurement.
{"formula": "HfVIrAl", "space_group": "F-43m", "property": "magnetic ordering temperature, exchange couplings and magnons", "method": {"name": "r²SCAN linear response, with a classical Monte Carlo", "program": "The DFT code and UppASD 6.0.2", "known_error": "On insulators it came within a fifth of the measured ordering temperature for 10 of 16 in our first test, but within a quarter for only 3 of 11 in a second, where it gave 0.5 to 5 times the measured one."}, "notes": ["The spins are turned slightly, with all the electrons free to relax, and the energy is mapped on E = −Σ J e·e over pairs of unit vectors, so a positive J favours parallel spins.", "The magnons are from linear spin-wave theory without anisotropy.", "The response is on a k-mesh of 432 points, with 52 empty bands and a smearing of 0.05 eV.", "The Curie–Weiss temperature is much rougher than an ordering temperature, and can have the wrong sign where couplings compete.", "A coupling's neighbours are the number of such pairs that an atom of its first site has, on average.", "With the same couplings, quantum spins S would have mean-field and Curie–Weiss temperatures (S + 1)/S times as large as these classical ones.", "The values leave out spin–orbit coupling.", "The remaining notes are on the crystal's structure and ground state.", "In an intermetallic compound, boride, carbide or silicide of a transition metal, the gap in r²SCAN can be too wide as well as too narrow.", "r²SCAN can choose the wrong magnetic order, or give one to a crystal that really has none."], "values": {"curie_temperature_K": 612, "mean_field_temperature_K": 794, "curie_weiss_temperature_K": 794, "model_keeps_the_order": true, "magnon_bandwidth_meV": 235, "spin_wave_stiffness_meV_Å2": 431, "exchange_stiffness_pJ_per_m": 8.2, "mean_spins_with_what_they_induce_μB": {"V": 3.0}, "chief_couplings": [{"pair": "V–V", "distance_Å": 4.48, "neighbours": 12, "J_meV": 19.9}, {"pair": "V–V", "distance_Å": 6.33, "neighbours": 6, "J_meV": -9.5}, {"pair": "V–V", "distance_Å": 7.75, "neighbours": 24, "J_meV": 1.1}]}, "structure": {"cell": {"a": 6.33}, "sites": [["Hf", "4a", 0, 0, 0], ["V", "4c", 0.25, 0.25, 0.25], ["Ir", "4d", 0.75, 0.75, 0.75], ["Al", "4b", 0.5, 0.5, 0.5]], "relaxed_in": "r²SCAN", "starting_structure": "a calculated one from the Alexandria database"}, "ground_state": {"method": "r²SCAN", "program": "dft", "energy_above_hull_meV_per_atom": 0, "magnetic_order": "ferromagnetic"}, "notes_on_the_results": {"notes": ["In this calculation it is an insulator.", "All of one atom's couplings add up to: V +205 meV. The model fades them out between 7 and 14 Å, and each sum is of the faded ones, though the chief couplings are given whole.", "In the model this order is stable against every small turn, so no spiral, canting or other order lies lower."]}, "run_times": {"this_property": ["r²SCAN single point (4 atoms, 6×6×6 k-mesh, spin-polarised, light settings): 8 s on 4 vCPUs (Intel Xeon).", "r²SCAN single point with exchange couplings (4 atoms, 432 k-points, spin-polarised): 91 s on 4 vCPUs (Intel Xeon).", "UppASD, classical Heisenberg Monte Carlo temperature scan with the model's ground state and spin waves (1 spin and 88 couplings per cell, supercells of some thousands of spins): 26 s on 16 vCPUs (AMD EPYC).", "Together these used 14 vCPU-minutes."]}}